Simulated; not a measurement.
{"formula": "Sr6SbP3", "space_group": "P2_1/m", "property": "large polarons", "method": {"name": "r²SCAN+rVV10, by Fröhlich's model and Feynman's solution of it, from the band masses, the Born charges and the vibrations at Γ, with the response to a field in r²SCAN", "program": "dft", "known_error": "In our tests on six simple semiconductors and halides, the electrons' coupling lay within 20% of the value that follows from measurements in five (listed by Devreese, arXiv:cond-mat/0004497) and was half of it in CuCl (whose measured phonon we took from memory), and holes, edges of d or f bands and compounds of Pb, Bi or Po weren't tested."}, "notes": ["Spin–orbit coupling is left out. Where an edge is made of the levels of Sb, other than s levels, it can change that carrier's mass severalfold, and the other values change with the mass.", "Masses are in electron masses, at the polar phonons' energy from each band edge, and α is the Fröhlich coupling. The model leaves out short-range forces, which can trap a carrier whatever its α.", "Here k is in the reciprocal vectors of the cell that is given.", "The remaining notes are on the crystal's structure and ground state.", "Without spin–orbit coupling, a narrow gap in r²SCAN+rVV10 of a compound of Sb, Te, Hg or Tl can be too wide as well as too narrow."], "caution": "Some of these results are doubtful; see the notes after them.", "values": {"electron_frohlich_coupling": 0.883, "electron_polaron_binding_meV": 24, "electron_polaron_mass_m_e": 0.33, "hole_frohlich_coupling": 1.88, "hole_polaron_binding_meV": 51, "hole_polaron_mass_m_e": null, "mean_longitudinal_polar_phonon_meV": 27}, "structure": {"cell": {"a": 12.219, "b": 4.603, "c": 12.625, "beta": 106.86}, "sites": [["Sr", "2e", 0.0344, 0.25, 0.399], ["Sr", "2e", 0.099, 0.25, 0.941], ["Sr", "2e", 0.3787, 0.25, 0.5472], ["Sr", "2e", 0.5776, 0.25, 0.9104], ["Sr", "2e", 0.7015, 0.25, 0.2364], ["Sr", "2e", 0.7786, 0.25, 0.7253], ["Sb", "2e", 0.4396, 0.25, 0.3001], ["P", "2e", 0.0498, 0.25, 0.1693], ["P", "2e", 0.335, 0.25, 0.9165], ["P", "2e", 0.817, 0.25, 0.4886]], "relaxed_in": "r²SCAN+rVV10", "starting_structure": "a guess, made by putting other elements into another crystal's structure, and relaxing or resizing it with learned potentials"}, "ground_state": {"method": "r²SCAN+rVV10", "program": "dft", "energy_above_hull_meV_per_atom": 2, "magnetic_order": "none"}, "notes_on_the_results": {"notes": ["ε∞ is 6.70 and ε₀ is 13.2, and 1/ε∞ − 1/ε₀, as a mean over directions, is 0.0737. The longitudinal polar modes that screen most lie between 15 and 34 meV.", "Electrons, at Γ: the conductivity mass is 0.28, and α uses ⟨√m⟩² = 0.27. Summed over the polar modes, α is 0.88, and with a mean phonon of 27 meV the length √(ħ/2mω) is 22.9 Å. The polaron is bound by 23.9 meV, and its mass is 0.33. Another valley at a point near k = (0.5, 0.47, 0), 0.10 eV further from the gap, is left out.", "Holes, at Γ: the conductivity mass is 0.52, and α uses ⟨√m⟩² = 1.2. Summed over the polar modes, α is 1.88, and with a mean phonon of 26 meV the length √(ħ/2mω) is 11.0 Å. The polaron is bound by 51.1 meV, and its mass is 1.1. With the band's anisotropy, the coupling adds to the polaron's mass, to first order, as α = 3.51 would in a round band. By direction and band, the masses run from about 0.17 to 18 or more, so one mass stands for them only roughly. The band is no ellipsoid, and by a rough estimate its warping could change the polaron's mass by over a fifth. So the polaron's mass counts as no value.", "Each band within 0.12 eV of an edge is calculated out to 0.4 Å⁻¹ from it, and interpolated smoothly between the calculated directions. The conductivity mass is from the carriers' mean squared speed in those bands, by Boltzmann's weights. Their kT is set to two fifths of the phonons' energy, so that a parabolic band's current would be carried at that energy.", "For the coupling and the range of masses, a band is taken as a parabola in each direction, which understates α and the polaron's mass where it flattens further out. Where it doesn't reach the phonons' energy, the parabola is fitted where it comes nearest to that, and is rough. In the coupling, a split-off band counts by its Boltzmann factor at 300 K, or is left out if it's over 0.04 eV away and flat in some direction. A polaron's mass is the conductivity mass times the factor that Feynman's whole solution gives for the ellipsoid that best fits its band.", "With so narrow a calculated gap, ε∞ and a light band's mass can be far off, and the polarons' values with them."]}, "run_times": {"this_property": ["r²SCAN+rVV10 finite-difference Γ-point phonons with their ground state (20 atoms, 40 k-points): 8.1 min on 16 vCPUs (Intel Xeon).", "r²SCAN DFPT permittivity and Born charges with their ground state (20 atoms, 40 k-points, 180-point k-mesh for the density and further k-points of its own for the field's response): 5.5 min on 16 vCPUs (Intel Xeon).", "r²SCAN+rVV10 single point with band energies, 4 runs (20 atoms, 16 k-points): from 9 s (bands at 20 k-points) to 47 s (bands at 105 k-points) on 16 vCPUs, summing to 86 s.", "r²SCAN+rVV10 single point with band energies (20 atoms, 16 k-points, bands at 169 k-points): 1.8 min on 16 vCPUs (Intel Xeon).", "Together these used 4.5 vCPU-hours."]}}